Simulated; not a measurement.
{"formula": "Tl2NpO2Cl4", "space_group": "C2/m", "property": "magnetic ordering temperature, exchange couplings and magnons", "method": {"name": "r²SCAN+U (U = 1 eV on Np) fit to collinear orders' energies, with a classical Monte Carlo", "program": "The DFT code and UppASD 6.0.2", "known_error": "Our tests had too few crystals with such spins to give its error."}, "notes": ["These values belong to the calculated collinear order, which may well not be the real one, and another order would have others.", "The couplings are from the energies of collinear orders, with the relaxed crystal held. 18 runs were made, in cells of up to 36 atoms. The k-meshes have 12 to 24 points.", "The Curie–Weiss temperature is much rougher than an ordering temperature, and can have the wrong sign where couplings compete.", "With the same couplings, quantum spins S would have mean-field and Curie–Weiss temperatures (S + 1)/S times as large as these classical ones.", "With a U the couplings and magnons may still be too strong. Classical spins order too low, which can hide that in the temperature.", "The remaining notes are on the crystal's structure and ground state.", "The ground state's moments on neptunium are the spins alone, without the orbital moments that spin–orbit coupling brings. The real moments on neptunium, and their order, may be quite different, or they may vanish.", "With spin–orbit coupling a gap in r²SCAN+U is usually too narrow, so it needn't be nearer the real one than the gap without.", "r²SCAN+U can choose the wrong magnetic order, or give one to a crystal that really has none."], "caution": "Some of these results are doubtful; see the notes after them.", "structure": {"cell": {"a": 11.34, "b": 7.492, "c": 5.495, "beta": 96.96}, "sites": [["Tl", "4i", 0.3384, 0, 0.7049], ["Np", "2a", 0, 0, 0], ["O", "4i", 0.1164, 0, 0.2401], ["Cl", "8j", 0.1113, 0.2582, 0.7819]], "relaxed_in": "r²SCAN+U (U = 1 eV on Np)", "starting_structure": "a calculated one from the Alexandria database"}, "values": {"curie_temperature_K": null}, "ground_state": {"method": "r²SCAN+U", "program": "dft", "energy_above_hull_meV_per_atom": 40, "magnetic_order": "ferromagnetic", "kind_of_order_is_decided_in_this_method": false}, "notes_on_the_results": {"notes": ["Because of the f moments of Np, none of the figures below is given as a value.", "They are fitted to E = −Σ J e·e over pairs of unit vectors, so a positive J favours parallel spins. There are 6 couplings, out to 9.3 Å, which take in those of longer bonds. The fit misses the energies by 0.00 meV per spin, where those energies span 0.08 meV per spin. The spins are Np 1.0 μB, by the orders' net moments. Spin–orbit coupling is left out, and the functional describes the f moments of Np badly, so what follows may be far from the truth. One of the orders lies 0.08 meV per spin below the calculated order.", "The chief couplings in meV, each with the first atom's number of such neighbours: Np–Np 0.00 (2 at 5.49 Å), −0.01 (4 at 6.80 Å), −0.03 (2 at 7.49 Å), 0.00 (4 at 8.30 Å), 0.00 (4 at 9.16 Å), 0.00 (4 at 9.29 Å).", "All of one atom's couplings add up to: Np −0.09 meV.", "Cooled in UppASD, the model ends in a spiral with a period of about 8.5 Å, 0.08 meV per spin below this order. In that state the Np–Np pairs at 6.80 Å that are parallel in this order have a mean cosine of −0.14, and the Np–Np pairs at 7.49 Å that are parallel in this order have a mean cosine of −0.96.", "In a classical Monte Carlo (UppASD) the cooled state orders at 0.12 K, against 0.27 K in mean field. That state isn't the collinear order that was calculated. The Curie–Weiss temperature is −0.36 K for these classical spins.", "The remaining notes are on the crystal's structure and ground state.", "The magnetic order is undecided, since the lowest states are too close to rank with confidence.", "The gap depends on the order: in r²SCAN+U and on the same k-points, another state, with opposed spins and no net moment, has a gap that is 0.11 eV wider."]}, "run_times": {"this_property": ["r²SCAN+U single point, 6 runs (18 atoms, 24 k-points, spin-polarised): 60 to 99 s each on 4 vCPUs (Intel Xeon), summing to 8.0 min.", "r²SCAN+U single point, 12 runs (spin-polarised): from 23 s (18 atoms, 24 k-points) to 1.7 min (36 atoms, 12 k-points) on 16 vCPUs (Intel Xeon), summing to 12 min.", "UppASD, classical Heisenberg Monte Carlo temperature scan with the model's ground state (1 spin and 10 couplings per cell, supercells of some thousands of spins): 31 s on 16 vCPUs (AMD EPYC).", "Together these used 3.8 vCPU-hours."]}}